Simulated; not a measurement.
{"formula": "Mn3Zr3S8", "space_group": "R-3m", "property": "orbital make-up of the electronic states", "method": {"name": "r²SCAN, with Löwdin's projections of the states", "program": "our DFT code", "known_error": "In our tests on 61 crystals, our DFT code and VASP agreed within 0.05 eV on a centre and 1 point on a share nine times in ten, but another choice of orbitals often changes a share by 10 to 60% of itself, and typically moves a centre by 0.1 eV, or by 0.3 for an early metal's d and 0.7 for a metal's p."}, "notes": ["Our DFT code projects the states on free atoms' orbitals, made orthogonal by Löwdin's method, and our own script averages over energy, so counts and shares are approximate.", "A shell's centre is the mean energy of the middle 80% of its filled states, over all its element's atoms, and its marks are the means around their 10% and 90% points. Its count includes its share of the bonds, so a formally empty shell has one too.", "Energies are from the Fermi level, and states are counted down to −12 eV, or −17 for Zr 4d and S 3p. A shell may have gaps between its marks, so its centre is a mean and needn't be a level. Weight in a distant band can pull a mark far out, and the centre too.", "Densities of states are of both spins, and are converged to about 5%, except beside narrow peaks and in dips. Those at the Fermi level are averaged over about 0.1 eV, so beside a steep edge they take in its tail.", "The rest of the states lies in shells that aren't named, such as most elements' outer s, or in no orbital, as between the atoms. Most metals' empty p shells aren't projected on, so their neighbours' counts and shares take in part of that weight.", "The remaining notes are on the crystal's structure and ground state.", "Without a U, r²SCAN can turn an insulating sulfide or selenide with moments into a metal, as r²SCAN did GaV₄S₈ in our tests, though most such metals had no gap in HSE06 either.", "r²SCAN can give a metal moments that are too large, or that the real one lacks, and can choose the wrong order."], "structure": {"cell": {"a": 7.415, "c": 18.555}, "sites": [["Mn", "3a", 0, 0, 0], ["Mn", "6c", 0, 0, 0.3765], ["Zr", "9d", 0.5, 0, 0.5], ["S", "6c", 0, 0, 0.247], ["S", "18h", 0.1587, 0.8413, 0.0846]], "relaxed_in": "r²SCAN", "starting_structure": "a calculated one from the Alexandria database"}, "values": {"filled_shells": {"Mn 3d": {"electrons_per_atom": 5.3, "centre_eV": -3.8, "lower_mark_eV": -5.4, "upper_mark_eV": -2.0}, "Zr 4d": {"electrons_per_atom": 2.7, "centre_eV": null, "lower_mark_eV": null, "upper_mark_eV": -0.3}, "S 3p": {"electrons_per_atom": 4.8, "centre_eV": -4.36, "lower_mark_eV": -6.0, "upper_mark_eV": -2.5}}, "states_at_the_fermi_level_per_eV_per_atom": 0.29, "mean_states_per_eV_per_atom_in_ranges_from_the_fermi_level": {"−1.5 to 0 eV": 0.15, "−0.3 to 0 eV": 0.28, "0 to 0.3 eV": 0.35, "0 to 1.5 eV": 0.65}, "shares_at_the_fermi_level_percent": {"Zr 4d": 71, "S 3p": 12, "Mn 3d": 9, "the rest": 8}, "states_at_the_fermi_level_per_eV_per_atom_of_its_element": {"Mn 3d": 0.13, "Zr 4d": 0.96, "S 3p": 0.059}}, "ground_state": {"method": "r²SCAN", "program": "our DFT code", "energy_above_hull_meV_per_atom": 31, "magnetic_order": "ferrimagnetic"}, "notes_on_the_results": {"notes": ["Part of Zr 4d lies far down, among the s bands, which pull its lower mark down to −10.8 eV, and can pull its centre too, which comes out at −4.25 eV, so neither is given as a value.", "Within 1.5 eV of the Fermi level the density of states, per eV and atom and averaged over about 0.1 eV, is highest (0.98) at +1.35 eV. Unaveraged, it is under 0.002, as in a gap or a very light band, from about −1.13 to −0.68 eV."]}, "run_times": {"this_property": ["Our DFT code, r²SCAN single point with density of states (14 atoms, 6×6×6 k-mesh, 11×11×11 k-mesh for the density of states, spin-polarised): 50 s on 16 vCPUs (AMD EPYC)."]}}